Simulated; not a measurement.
{"material": "amorphous Hf₀.₆Mg₀.₄O₁.₆ on monolayer WS₂", "family": "amorphous insulators on monolayer channels", "design": {"channel": "WS2", "host": "Hf", "guest": "Mg", "share": 0.4, "nitrogen": 0}, "what": "one cell of amorphous Hf₀.₆Mg₀.₄O₁.₆", "formula": "Hf24Mg16O64", "method": "Quenched from the melt with the learned potential PET-MAD, which also gave the vibrations, and relaxed with its cell in r²SCAN (our DFT code). The gap with vibrations is from one snapshot, so its difference from the gap at rest is noisy. A gap is at Γ. It passes over one filled level for every 20 anions, and up to as many empty ones that are spread over fewer than ten atoms. The optical permittivity is from r²SCAN in VASP.", "check_against_measurements": {"summary": "This method failed its check, against 20 barriers for holes by photoemission on MoS₂ and WS₂ of one or more layers. A change of insulator was 1.31 eV off (root mean square), where 0.5 was allowed and predicting no change gives 1.28. The values were 1.0 eV off, and the worst, one each of TiO₂ and ZnO, 2.5 eV. Three changes of channel on silica were 0.95 eV off, against 0.57. Six conduction edges by internal photoemission were from 0.4 eV too low to 1.4 eV too high. These figures are from before hydrogen was tethered to the anions in the melt. The channel's gap, which the barrier for electrons subtracts, is unchecked, as are the density, the permittivity and the bonds.", "properties": {}}, "caveats": ["By our own rule, a cell is partly crystallised if its cations' strongest Bragg peak is over half a perfect crystal's. Glassy ones have 0.15 to 0.4 of it, and some lie between.", "The hybrid's gaps of these glasses can miss those of real films by about 2 eV either way. Silica's is 9.9 eV against a measured 8.9 (Afanas'ev and Stesmans, 2000)."], "quench_ps": 14.4, "partly_crystallised": false, "density_g_cm3": 7.555, "optical_permittivity_zz": 3.835, "gap_ev": {"r2scan": 4.725, "hse06": 5.747, "dielectric_dependent_pbe0": 6.591, "dielectric_dependent_pbe0_with_vibrations": 6.413}, "cations": {"Hf": {"anions_around": 6.375, "median_bond_angstrom": 2.108}, "Mg": {"anions_around": 5.375, "median_bond_angstrom": 2.086}}, "largest_force_left_ev_angstrom": 0.048, "structure_from_learned_potential": {"lattice_angstrom": [[10.794, 0.0, 0.0], [0.0, 10.794, 0.0], [0.0, 0.0, 10.794]], "sites_fractional": [["Hf", 0.9606, 0.6779, 0.3187], ["Hf", 0.4163, 0.6403, 0.2945], ["O", 0.4441, 0.5179, 0.6374], ["Mg", 0.2296, 0.8726, 0.326], ["O", 0.3098, 0.0406, 0.0763], ["O", 0.8608, 0.3241, 0.6262], ["O", 0.1145, 0.8139, 0.9558], ["Mg", 0.716, 0.7953, 0.1733], ["O", 0.3782, 0.4621, 0.3672], ["Mg", 0.4567, 0.43, 0.7981], ["Hf", 0.4903, 0.0901, 0.4226], ["O", 0.2831, 0.3091, 0.1764], ["Mg", 0.7011, 0.6389, 0.8598], ["Mg", 0.7029, 0.2853, 0.5075], ["Hf", 0.3879, 0.3719, 0.531], ["Hf", 0.3517, 0.2139, 0.0314], ["O", 0.07, 0.2765, 0.3566], ["O", 0.2946, 0.6115, 0.9265], ["O", 0.0739, 0.7859, 0.2136], ["O", 0.5317, 0.7274, 0.1398], ["O", 0.406, 0.9697, 0.3038], ["Hf", 0.6475, 0.3226, 0.9932], ["Hf", 0.1925, 0.2154, 0.7695], ["O", 0.3804, 0.8575, 0.9331], ["Mg", 0.2072, 0.4029, 0.3265], ["O", 0.7586, 0.8394, 0.5608], ["O", 0.8547, 0.8465, 0.2991], ["Mg", 0.207, 0.9713, 0.9346], ["Mg", 0.6301, 0.8913, 0.6851], ["O", 0.7564, 0.1548, 0.028], ["O", 0.3447, 0.1187, 0.848], ["O", 0.7254, 0.8169, 0.84], ["O", 0.7387, 0.5879, 0.6843], ["O", 0.819, 0.6168, 0.195], ["Hf", 0.9765, 0.9573, 0.1763], ["O", 0.8837, 0.6004, 0.8966], ["Hf", 0.0043, 0.3926, 0.506], ["Mg", 0.1751, 0.6203, 0.5227], ["O", 0.2038, 0.4324, 0.5274], ["O", 0.9693, 0.8044, 0.7258], ["O", 0.0891, 0.2256, 0.5935], ["O", 0.321, 0.2039, 0.4329], ["Mg", 0.9395, 0.7783, 0.9037], ["Hf", 0.1046, 0.892, 0.6352], ["O", 0.765, 0.1145, 0.5574], ["O", 0.6427, 0.9952, 0.3591], ["O", 0.8234, 0.3603, 0.9147], ["Hf", 0.1865, 0.6915, 0.07], ["O", 0.4519, 0.3907, 0.9784], ["O", 0.9872, 0.018, 0.5347], ["O", 0.3444, 0.3043, 0.7068], ["O", 0.5737, 0.6709, 0.393], ["O", 0.6691, 0.5163, 0.9975], ["Hf", 0.7279, 0.9749, 0.9367], ["O", 0.0572, 0.5586, 0.0868], ["Hf", 0.9329, 0.1995, 0.9638], ["Hf", 0.4362, 0.9094, 0.1215], ["O", 0.3056, 0.7192, 0.4244], ["O", 0.2435, 0.7644, 0.6712], ["O", 0.7615, 0.3721, 0.1672], ["Hf", 0.479, 0.5658, 0.0375], ["O", 0.0377, 0.0626, 0.0341], ["O", 0.8599, 0.0679, 0.8263], ["Hf", 0.8808, 0.6932, 0.6045], ["O", 0.8426, 0.3691, 0.3926], ["O", 0.4822, 0.0006, 0.591], ["O", 0.8201, 0.617, 0.4369], ["O", 0.0109, 0.2578, 0.8064], ["O", 0.5172, 0.6142, 0.8552], ["Hf", 0.3746, 0.7289, 0.8067], ["Mg", 0.1592, 0.4047, 0.0692], ["Hf", 0.8748, 0.4928, 0.0518], ["Mg", 0.3755, 0.8461, 0.5472], ["O", 0.5841, 0.2277, 0.3353], ["O", 0.5995, 0.0235, 0.811], ["O", 0.8625, 0.0887, 0.2647], ["O", 0.5259, 0.2364, 0.5669], ["O", 0.2087, 0.2977, 0.935], ["O", 0.0323, 0.7541, 0.4909], ["O", 0.3164, 0.5563, 0.1499], ["O", 0.6205, 0.953, 0.098], ["O", 0.0662, 0.5308, 0.366], ["Hf", 0.4924, 0.1479, 0.731], ["Hf", 0.7137, 0.4938, 0.3159], ["Hf", 0.591, 0.61, 0.5673], ["Mg", 0.4636, 0.3377, 0.2464], ["O", 0.2303, 0.9579, 0.504], ["O", 0.55, 0.496, 0.2107], ["O", 0.5282, 0.2113, 0.1017], ["O", 0.9885, 0.3296, 0.0933], ["O", 0.5018, 0.761, 0.655], ["O", 0.9922, 0.5375, 0.6306], ["Hf", 0.916, 0.1476, 0.6661], ["Hf", 0.8043, 0.9733, 0.4355], ["O", 0.1365, 0.029, 0.7603], ["O", 0.5864, 0.2874, 0.8161], ["Hf", 0.1501, 0.1225, 0.4346], ["Mg", 0.9115, 0.2708, 0.2541], ["Mg", 0.6704, 0.1149, 0.2018], ["Mg", 0.8788, 0.4524, 0.7613], ["O", 0.309, 0.7852, 0.1848], ["O", 0.1159, 0.0154, 0.29], ["O", 0.8541, 0.8709, 0.0477], ["O", 0.6185, 0.4467, 0.476]]}, "structure_after_r2scan": {"lattice_angstrom": [[10.612, -0.028, -0.085], [-0.028, 10.768, -0.108], [-0.085, -0.108, 10.958]], "sites_fractional": [["Hf", 0.9628, 0.6787, 0.3208], ["Hf", 0.4155, 0.6378, 0.2921], ["O", 0.4463, 0.5204, 0.6376], ["Mg", 0.2335, 0.8742, 0.327], ["O", 0.3071, 0.0407, 0.0712], ["O", 0.8596, 0.3237, 0.624], ["O", 0.1095, 0.8148, 0.9566], ["Mg", 0.7161, 0.7954, 0.1719], ["O", 0.3766, 0.4626, 0.3656], ["Mg", 0.4614, 0.4296, 0.7957], ["Hf", 0.4924, 0.0888, 0.4234], ["O", 0.2833, 0.3072, 0.1757], ["Mg", 0.7018, 0.6371, 0.8582], ["Mg", 0.7038, 0.2857, 0.5049], ["Hf", 0.3945, 0.3741, 0.5282], ["Hf", 0.351, 0.2136, 0.0302], ["O", 0.0678, 0.2732, 0.3596], ["O", 0.292, 0.6129, 0.9262], ["O", 0.0729, 0.7855, 0.2144], ["O", 0.5327, 0.7268, 0.1393], ["O", 0.4022, 0.9762, 0.2992], ["Hf", 0.6475, 0.3226, 0.9952], ["Hf", 0.1938, 0.2198, 0.7691], ["O", 0.3822, 0.8553, 0.9346], ["Mg", 0.205, 0.3966, 0.3278], ["O", 0.7557, 0.8339, 0.5604], ["O", 0.8551, 0.8464, 0.3011], ["Mg", 0.192, 0.9756, 0.9365], ["Mg", 0.6338, 0.8911, 0.6881], ["O", 0.7605, 0.1558, 0.0285], ["O", 0.3474, 0.1242, 0.8464], ["O", 0.7311, 0.8169, 0.8401], ["O", 0.7388, 0.5881, 0.6831], ["O", 0.8181, 0.6157, 0.1989], ["Hf", 0.9744, 0.9596, 0.1782], ["O", 0.8847, 0.5978, 0.8975], ["Hf", 0.004, 0.3909, 0.5071], ["Mg", 0.1795, 0.6196, 0.5212], ["O", 0.2058, 0.4315, 0.5258], ["O", 0.9713, 0.8041, 0.7252], ["O", 0.0888, 0.2249, 0.594], ["O", 0.3221, 0.2055, 0.4304], ["Mg", 0.9327, 0.7795, 0.8999], ["Hf", 0.1038, 0.8931, 0.6339], ["O", 0.7604, 0.1112, 0.559], ["O", 0.6416, 0.991, 0.3568], ["O", 0.8242, 0.3599, 0.9174], ["Hf", 0.1837, 0.6952, 0.0688], ["O", 0.4507, 0.3886, 0.9742], ["O", 0.9841, 0.0155, 0.5353], ["O", 0.3461, 0.3049, 0.7016], ["O", 0.5764, 0.6676, 0.3897], ["O", 0.6692, 0.5177, 0.9992], ["Hf", 0.7277, 0.9777, 0.9385], ["O", 0.0561, 0.5615, 0.0868], ["Hf", 0.9378, 0.2031, 0.9625], ["Hf", 0.4337, 0.9105, 0.12], ["O", 0.3089, 0.7205, 0.4235], ["O", 0.2445, 0.7661, 0.6709], ["O", 0.7612, 0.3725, 0.1662], ["Hf", 0.4771, 0.5658, 0.0358], ["O", 0.0361, 0.0621, 0.036], ["O", 0.8593, 0.0701, 0.8263], ["Hf", 0.8837, 0.6886, 0.6052], ["O", 0.84, 0.3679, 0.3919], ["O", 0.4864, 0.9996, 0.5892], ["O", 0.8211, 0.6149, 0.4382], ["O", 0.0083, 0.2653, 0.8039], ["O", 0.5165, 0.6118, 0.8561], ["Hf", 0.374, 0.7275, 0.8081], ["Mg", 0.1665, 0.4118, 0.0716], ["Hf", 0.8744, 0.4949, 0.0535], ["Mg", 0.3763, 0.8457, 0.5523], ["O", 0.5852, 0.2264, 0.3371], ["O", 0.5967, 0.0219, 0.8138], ["O", 0.8611, 0.0893, 0.2631], ["O", 0.5288, 0.2362, 0.5677], ["O", 0.2044, 0.2976, 0.9365], ["O", 0.0338, 0.7539, 0.4925], ["O", 0.3116, 0.5545, 0.1454], ["O", 0.619, 0.956, 0.0969], ["O", 0.0661, 0.5294, 0.3655], ["Hf", 0.4947, 0.1483, 0.7289], ["Hf", 0.7115, 0.4937, 0.3161], ["Hf", 0.5923, 0.6137, 0.5643], ["Mg", 0.463, 0.3344, 0.2475], ["O", 0.2322, 0.9593, 0.5068], ["O", 0.5467, 0.4933, 0.2081], ["O", 0.5294, 0.2127, 0.1025], ["O", 0.9915, 0.3319, 0.0953], ["O", 0.5035, 0.7603, 0.6586], ["O", 0.9968, 0.5365, 0.632], ["Hf", 0.9146, 0.147, 0.6673], ["Hf", 0.8017, 0.9665, 0.4396], ["O", 0.1304, 0.0341, 0.7599], ["O", 0.5906, 0.2867, 0.8162], ["Hf", 0.1511, 0.1225, 0.4367], ["Mg", 0.9107, 0.2719, 0.2519], ["Mg", 0.6713, 0.1149, 0.2033], ["Mg", 0.8871, 0.447, 0.7651], ["O", 0.3094, 0.7848, 0.1854], ["O", 0.1165, 0.0149, 0.2929], ["O", 0.8513, 0.8695, 0.0501], ["O", 0.612, 0.4461, 0.4744]]}, "run_times": ["r²SCAN and HSE06 on the channel in our DFT code, 2 runs (3 to 12 atoms): 22 to 28 s each on 16 vCPUs (AMD EPYC, Intel Xeon).", "melt, quench and vibrations of the glass with PET-MAD, 6 runs (104 atoms): 1,534 to 2,556 s each on 4 vCPUs (AMD EPYC).", "r²SCAN relaxation of the glass in our DFT code, 6 runs (104 atoms): 89 to 651 s each on 16 vCPUs (AMD EPYC, Intel Xeon).", "levels of the glass in our DFT code, once with HSE06 and twice with dielectric-dependent PBE0, 6 runs (104 atoms): 507 to 1,567 s each on 16 vCPUs (AMD EPYC, Intel Xeon).", "melt and quench of the film with PET-MAD, 16 runs (129 atoms): 1,601 to 2,731 s each on 4 vCPUs (AMD EPYC).", "relaxation of the sheet on the film with PET-MAD and D3, 16 runs (165 atoms): 319 to 992 s each on 4 vCPUs (AMD EPYC).", "r²SCAN+rVV10 relaxation of the stack in our DFT code, 16 runs (165 atoms): 70 to 159 s each on 16 vCPUs (AMD EPYC, Intel Xeon)."]}